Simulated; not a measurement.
{"formula": "Ba3Sb2O", "space_group": "Pbam", "property": "point defect", "of": {"defect": "O vacancy"}, "method": {"name": "r²SCAN+rVV10 supercell at one k-point, searched from several starting structures in PBEsol, corrected for its size, and set against HSE06's band edges", "program": "VASP 6.6.1, with our DFT code for the band edges and the permittivity, and pydefect 0.10.1 for the correction", "known_error": "Seven anion vacancies' levels were 0.6 eV from measured ones on average; formation energies were 0.5 eV off for Schottky and Frenkel pairs, nearly all in halides, and a like calculation of neutral oxygen vacancies was 0.8 eV off."}, "notes": ["Charges from +2 to −2 were calculated, in a supercell of 48 atoms whose images lie 10.2 Å apart. There, at one mean-value k-point, away from Γ, VASP relaxed eight defect structures with PBEsol, and then, with r²SCAN+rVV10, the best at each charge that the defect held. A relaxation stops, often at its first step in the second functional, once it is predicted to gain under 4 meV more in the first or 8 meV in the second, and that gain is counted. One that runs out of steps may have up to 50 meV left. The size correction (after Kumagai and Oba) uses a static permittivity of 15.3 to 17.3 by axis.", "The remaining notes are on the crystal's structure and ground state.", "Without spin–orbit coupling, a narrow gap in r²SCAN+rVV10 of a compound of Sb, Te, Hg or Tl can be too wide as well as too narrow."], "caution": "Some of these results are doubtful; see the notes after them.", "values": {"host_band_gap_eV": 0.95, "stable_charges": [2, 1], "further_charges_may_be_stable": true, "transition_levels": [{"charges": "+2/+1", "above_valence_band_eV": null, "below_conduction_band_eV": null}], "formation_energy_with_fermi_level_at_valence_band_top_eV": {"+2": -0.25, "+1": null}, "formation_energy_with_fermi_level_in_mid_gap_eV": 0.71, "growth_for_these_energies": {"favours_the_defect": "most", "chemical_potentials_from_elements_at_0_K_eV": {"O": -3.81}, "in_equilibrium_with": ["solid Ba₄Sb₂O (structure by analogy)", "solid Ba₅Sb₄ from the Materials Project"]}, "opposite_growth": {"chemical_potentials_from_elements_at_0_K_eV": {"O": -3.39}, "in_equilibrium_with": ["solid BaO from the Materials Project", "solid Ba₃Sb₄O from the Materials Project"], "adds_to_formation_energy_eV": 0.42}}, "structure": {"cell": {"a": 12.45, "b": 12.689, "c": 5.087}, "sites": [["Ba", "4g", 0.0289, 0.1734, 0], ["Ba", "4g", 0.1812, 0.5157, 0], ["Ba", "4h", 0.2445, 0.7391, 0.5], ["Sb", "4h", 0.0121, 0.3879, 0.5], ["Sb", "4h", 0.1121, 0.9785, 0.5], ["O", "4g", 0.2299, 0.1942, 0]], "relaxed_in": "r²SCAN+rVV10", "starting_structure": "a measured one from the Crystallography Open Database"}, "ground_state": {"method": "r²SCAN+rVV10", "program": "our DFT code", "energy_above_hull_meV_per_atom": 0, "magnetic_order": "none"}, "notes_on_the_results": {"notes": ["Aligned by the mean electrostatic potential, HSE06's valence-band top lies 0.20 eV below r²SCAN+rVV10's, and its conduction-band bottom 0.17 eV above r²SCAN+rVV10's, whose gap is 0.59 eV with the supercell's settings. These values leave out spin–orbit coupling, which narrows the ground state's gap by 0.05 eV. Unless it is said below, a deep level stays put while those edges move, so its depth changes by that edge's shift.", "The level (+2/+1) isn't settled: at a charge of +1, its electron might trap itself in so polar a crystal, and no distortion that would trap it was calculated. It isn't known whether the defect can turn negative.", "At a charge of +2, its 4 nearest Ba (at first 2.52 to 2.63 Å away) move by 0.1 to 0.8 Å outwards.", "These further numbers aren't settled. With a calculated band mass of 0.68 free-electron masses, a hydrogen-like model would bind the electron at a charge of +1 by roughly 0.14 eV.", "Whether a charge more negative than +1 is stable isn't known, since that turns on an energy that this method can't give.", "These numbers aren't settled, and are only for information. With the Fermi level at the valence-band top, the formation energy came out at 0.57 eV or less at a charge of +1 and 1.49 eV or less at 0. A bound isn't a run's energy, but that of the next charge with a weakly bound carrier added.", "O₂ is taken as no richer than at 1000 K and 1 bar, and all else is at 0 K. With the Fermi level less than 0.12 eV above the valence-band top its energy is below zero, so it would form until it had pushed the Fermi level back."]}, "run_times": {"this_property": ["Our DFT code, r²SCAN single point (24 atoms, 12 k-points): 23 s on 4 vCPUs (AMD EPYC).", "Our DFT code, r²SCAN single point (24 atoms, 72 k-points): 17 s on 16 vCPUs (AMD EPYC).", "Our DFT code, r²SCAN single point with band energies, 4 runs (24 atoms, 32 k-points): from 22 s (bands at 34 k-points) to 46 s (bands at 67 k-points) on 16 vCPUs (AMD EPYC), summing to 1.9 min.", "Our DFT code, HSE06 single point with band energies (24 atoms, 8 k-points, bands at 4 k-points): 3.8 min on 32 vCPUs (AMD EPYC).", "Our DFT code, r²SCAN single point with band energies (24 atoms, 32 k-points, bands at 4 k-points): 16 s on 16 vCPUs (AMD EPYC).", "Our DFT code, r²SCAN DFPT Γ-point phonons, permittivity and Born charges with their ground state (24 atoms, 72 k-points, further k-points of its own for the field's response): 7.5 min on 16 vCPUs (AMD EPYC).", "pydefect, finite-size charge corrections, 7 runs: 2 to 4 s each on 4 vCPUs (AMD EPYC), summing to 16 s.", "Its runs, timed or not, include those on the perfect crystal, and any on an element, but not those behind its hull of competing phases."]}}